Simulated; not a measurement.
{"formula": "CuCr4TiSe8", "space_group": "F-43m", "property": "Bader charges", "method": {"name": "r²SCAN, with Bader's analysis of the density", "program": "our DFT code", "known_error": "In our tests on over 100 crystals, our DFT code's and VASP's mean charges of an element differed by 0.01 e in the median, and by about 0.3 e at most, in perchlorates, where our DFT code's match a calculation with all the electrons."}, "notes": ["Sites are numbered by element in the order of the structure's list, and are given only where an element's atoms differ by 0.05 e or more.", "A Bader charge is not an oxidation state: in a salt it's usually smaller, and in an alloy it also counts how the atoms share the space.", "Our own script averages the atoms' charges, and gives any maximum of the density on a bond between two like atoms of a non-metal or metalloid to those atoms.", "Electrons between the atoms, as in an electride, count as an atom's unless the density has a maximum there.", "The remaining notes are on the crystal's structure and ground state.", "Without a U, r²SCAN can turn an insulating sulfide or selenide with moments into a metal, as r²SCAN did GaV₄S₈ in our tests, though most such metals had no gap in HSE06 either.", "r²SCAN can give a metal moments that are too large, or that the real one lacks, and can choose the wrong order."], "caution": "The crystal's structure or ground state is in some doubt; see the notes after the results.", "values": {"mean_charges_e": {"Cu": 0.48, "Cr": 1.25, "Ti": 1.58, "Se": -0.88}, "charges_of_unlike_sites_e": {"Se1": -0.96, "Se2": -0.81}, "mean_basin_volumes_Å3": {"Cu": 15.8, "Cr": 10.9, "Ti": 12.5, "Se": 27.8}}, "structure": {"cell": {"a": 10.553}, "sites": [["Cu", "4a", 0, 0, 0], ["Cr", "16e", 0.6283, 0.6283, 0.6283], ["Ti", "4c", 0.25, 0.25, 0.25], ["Se", "16e", 0.384, 0.384, 0.384], ["Se", "16e", 0.867, 0.867, 0.867]], "relaxed_in": "r²SCAN", "starting_structure": "a calculated one from the Open Quantum Materials Database"}, "ground_state": {"method": "r²SCAN", "program": "our DFT code", "energy_above_hull_meV_per_atom": 33, "magnetic_order": "ferromagnetic"}, "notes_on_the_results": {"notes": ["The remaining notes are on the crystal's structure and ground state.", "The Ti ions lie on a symmetry axis and, by a rough count from the net moment, may have their d level partly filled, and no run started from a Jahn–Teller distortion that alternates from ion to ion. So r²SCAN could have missed a gap that needs such a distortion, or an order of the orbitals or charges.", "The ground state's Fermi level lies about 0.3 eV above a gap of about 0.4 eV, with 1 electron between them for every 14 atoms."]}, "run_times": {"this_property": ["Our DFT code, r²SCAN single point with Bader charges (14 atoms, 432 k-points, spin-polarised): 48 s on 16 vCPUs (AMD EPYC)."]}}